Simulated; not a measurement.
{"formula": "AgSb4Se7", "space_group": "P-3m1", "property": "Bader charges", "method": {"name": "r²SCAN+rVV10, with Bader's analysis of the density", "program": "our DFT code", "known_error": "In our tests on over 100 crystals, our DFT code's and VASP's mean charges of an element differed by 0.01 e in the median, and by about 0.3 e at most, in perchlorates, where our DFT code's match a calculation with all the electrons."}, "notes": ["Sites are numbered by element in the order of the structure's list, and are given only where an element's atoms differ by 0.05 e or more.", "A Bader charge is not an oxidation state: in a salt it's usually smaller, and in an alloy it also counts how the atoms share the space.", "Our own script averages the atoms' charges, and gives any maximum of the density on a bond between two like atoms of a non-metal or metalloid to those atoms.", "Electrons between the atoms, as in an electride, count as an atom's unless the density has a maximum there.", "The values leave out spin–orbit coupling."], "structure": {"cell": {"a": 4.003, "c": 22.316}, "sites": [["Ag", "1a", 0, 0, 0], ["Sb", "2d", "1/3", "2/3", 0.148], ["Sb", "2d", "1/3", "2/3", 0.4153], ["Se", "1b", 0, 0, 0.5], ["Se", "2c", 0, 0, 0.218], ["Se", "2d", "1/3", "2/3", 0.6545], ["Se", "2d", "1/3", "2/3", 0.9313]], "relaxed_in": "r²SCAN+rVV10", "starting_structure": "a calculated one from the Alexandria database"}, "values": {"mean_charges_e": {"Ag": 0.39, "Sb": 1.0, "Se": -0.63}, "charges_of_unlike_sites_e": {"Se1": -0.77, "Se2": -0.58, "Se3": -0.59, "Se4": -0.64}, "mean_basin_volumes_Å3": {"Ag": 18.4, "Sb": 21.9, "Se": 29.1}}, "ground_state": {"method": "r²SCAN+rVV10", "program": "our DFT code", "energy_above_hull_meV_per_atom": 8, "magnetic_order": "none"}, "run_times": {"this_property": ["Our DFT code, r²SCAN+rVV10 single point with Bader charges (12 atoms, 288 k-points): 16 s on 16 vCPUs (AMD EPYC)."]}}